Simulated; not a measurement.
{"formula": "RbAgSe4", "space_group": "P2_12_12_1", "property": "point defect", "of": {"defect": "Sb on Se's site", "site": ["Se", "4a", 0.135, 0.3626, 0.8168]}, "method": {"name": "r²SCAN+rVV10 supercell at one k-point, searched from several starting structures in PBEsol, corrected for its size, and set against HSE06's band edges", "program": "VASP 6.6.1, with our DFT code for the band edges and the permittivity, and pydefect 0.10.1 for the correction", "known_error": "Twenty-four acceptors' levels were 0.26 eV from measured ones on average, and mostly too deep; formation energies were 0.5 eV off for Schottky and Frenkel pairs, nearly all in halides, and a like calculation of neutral oxygen vacancies was 0.8 eV off."}, "notes": ["Only the nearest neighbours are listed, so longer bonds may be left out.", "The remaining notes are on the crystal's structure and ground state.", "r²SCAN+rVV10 puts Cu's and Ag's filled d levels too high, so such a compound's gap is typically 0.6 to 1.1 eV too narrow, and can close."], "caution": "Some of these results are doubtful; see the notes after them.", "values": {"host_band_gap_eV": 1.95, "stable_charges": [1, 0, -1], "transition_levels": [{"charges": "+1/0", "above_valence_band_eV": 0.55, "below_conduction_band_eV": 1.4}, {"charges": "0/-1", "above_valence_band_eV": 1.12, "below_conduction_band_eV": 0.82}], "formation_energy_with_fermi_level_at_valence_band_top_eV": {"+1": 0.69, "0": 1.24, "-1": 2.36}, "formation_energy_with_fermi_level_in_mid_gap_eV": 1.24, "growth_for_these_energies": {"favours_the_defect": "most", "chemical_potentials_from_elements_at_0_K_eV": {"Sb": -0.92, "Se": -0.03}, "in_equilibrium_with": ["solid AgSe₂ (structure by analogy)", "solid Rb₂Se₅ from the Materials Project", "solid RbAg₃Se₂ from the Materials Project", "solid Rb₃SbSe₄ from the Materials Project"]}, "unpaired_electrons": {"+1": 0, "0": 1, "-1": 0}, "capture_of_a_carrier": {"charge_before": -1, "captures": "hole", "zero_phonon_line_eV": 1.12, "relaxation_energy_eV": 0.25, "mean_phonon_energy_meV": 12, "huang_rhys_factor": 19.9, "classical_barrier_to_nonradiative_capture_eV": 0.78, "emission_peak_if_radiative_eV": 0.88, "emission_width_at_300_K_eV": 0.27}}, "structure": {"cell": {"a": 5.765, "b": 8.852, "c": 13.274}, "sites": [["Rb", "4a", 0.1654, 0.055, 0.3388], ["Ag", "4a", 0.0353, 0.1349, 0.0661], ["Se", "4a", 0.0873, 0.5799, 0.9227], ["Se", "4a", 0.1301, 0.6825, 0.6153], ["Se", "4a", 0.135, 0.3626, 0.8168], ["Se", "4a", 0.1917, 0.8617, 0.1034]], "relaxed_in": "r²SCAN+rVV10", "starting_structure": "a measured one from the Crystallography Open Database"}, "ground_state": {"method": "r²SCAN+rVV10", "program": "our DFT code", "energy_above_hull_meV_per_atom": 0, "magnetic_order": "none"}, "notes_on_the_results": {"notes": ["Charges from +1 to −1 were calculated, in a supercell of 48 atoms whose images lie 10.6 Å apart. There, at one mean-value k-point, away from Γ, VASP relaxed eleven defect structures with PBEsol, and then, with r²SCAN+rVV10, the best at each charge that the defect held. A relaxation stops, often at its first step in the second functional, once it is predicted to gain under 4 meV more in the first or 8 meV in the second, and that gain is counted. One that runs out of steps may have up to 50 meV left. The size correction (after Kumagai and Oba) uses a static permittivity of 8.6 to 9.8 by axis. Of three sites it is on the one that is lowest at a charge of −1, by 0.29 and 0.68 eV in PBEsol. Its other charges were started only there, and on another site its levels may differ. Of the four sites that Se has, only three were calculated.", "Aligned by the mean electrostatic potential, HSE06's valence-band top lies 0.32 eV below r²SCAN+rVV10's, and its conduction-band bottom 0.28 eV above r²SCAN+rVV10's, whose gap is 1.35 eV with the supercell's settings. Unless it is said below, a deep level stays put while those edges move, so its depth changes by that edge's shift.", "At a charge of −1, it has 2 Se at 2.61 Å and 1 Ag at 2.71 Å, where Se had 2 Se at 2.39 Å and 1 Ag at 2.78 Å. At a charge of 0, with one unpaired electron and 40% of the atoms' spin on one Sb, it has 2 Se at 2.56 to 2.61 Å and 1 Ag at 2.77 Å, where Se had 2 Se at 2.39 Å and 1 Ag at 2.78 Å. At a charge of +1, it has 2 Se at 2.50 to 2.60 Å and 1 Ag at 2.76 Å, where Se had 2 Se at 2.39 Å and 1 Ag at 2.78 Å, and lies 0.7 Å off the site.", "At a charge of −1 the defect can capture a hole from the valence-band top, which frees 1.12 eV. The atoms then move, by 5.3 amu^½ Å in mass-weighted distance, and give 0.25 eV to phonons, so the emission peaks at 0.88 eV. Of that relaxation, 0.06 eV is the correction for the cell's size, mostly for the ions' polarisation beyond it. The motion and its forces are only those within the cell. By the forces that set off that motion, the phonons' mean energy is 12 meV, and so the Huang–Rhys factor is 20. That makes the band 0.13 eV wide at half its height in the cold, and 0.27 eV at 300 K. The two states' parabolas cross 0.78 eV up, which is the classical barrier to capture without light. Any error in HSE06's gap passes into these energies. Stiff modes rule the phonons' mean energy, so the Huang–Rhys factor is a lower bound. In our tests in GaN, this method's emission peaks were 0.15 to 0.9 eV too low."]}, "run_times": {"this_property": ["Our DFT code, r²SCAN single point (24 atoms, 16 k-points): 30 s on 4 vCPUs (AMD EPYC).", "Our DFT code, r²SCAN single point (24 atoms, 60 k-points): 22 s on 16 vCPUs (AMD EPYC).", "Our DFT code, r²SCAN single point with band energies, 2 runs (24 atoms, 16 k-points): 21 s (bands at 21 k-points) and 38 s (bands at 43 k-points) on 16 vCPUs (AMD EPYC).", "Our DFT code, r²SCAN single point with band energies, 2 runs (24 atoms): 36 s (16 k-points, bands at 6 k-points) and 49 s (32 k-points, bands at 4 k-points) on 4 vCPUs (AMD EPYC).", "Our DFT code, HSE06 single point with band energies (24 atoms, 16 k-points, bands at 3 k-points): 4.8 min on 32 vCPUs (AMD EPYC).", "Our DFT code, r²SCAN DFPT Γ-point phonons, permittivity and Born charges with their ground state (24 atoms, 36 k-points, further k-points of its own for the field's response): 6.9 min on 16 vCPUs (AMD EPYC).", "pydefect, finite-size charge corrections, 11 runs: 2 s each on 4 vCPUs (AMD EPYC), summing to 22 s.", "Its runs, timed or not, include those on the perfect crystal, and any on an element, but not those behind its hull of competing phases."]}}